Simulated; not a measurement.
{"formula": "Ba2LaTaO6", "space_group": "C2/m", "property": "point defect", "of": {"defect": "interstitial H"}, "method": {"name": "HSE06 supercell at one k-point, with the atoms held where r²SCAN left them after a search in PBEsol, and corrected for its size", "program": "VASP 6.6.1, with our DFT code for the band gap and the permittivities, and pydefect 0.10.1 for the correction", "known_error": "Hydrogen's levels were 0.09 eV from measured ones on average in eight semiconductors, though in wide gaps it came out deep where a shallow state is also seen."}, "notes": ["Charges from +1 to −1 were calculated, in a supercell of 60 atoms whose images lie 10.5 Å apart. There, at one mean-value k-point, away from Γ, VASP relaxed twelve defect structures with PBEsol, and then, with r²SCAN, the best at each charge that the defect held. A relaxation stops, often at its first step in the second functional, once it is predicted to gain under 4 meV more in the first or 8 meV in the second, and that gain is counted. One that runs out of steps may have up to 50 meV left. The size correction (after Kumagai and Oba) uses a static permittivity of 30 to 48 by axis.", "VASP then ran HSE06 on four of the defect's structures and on the perfect cell, with the atoms held. Those are the states that were stable in r²SCAN or might become so, and the hybrid hasn't tested any other charge. The valence-band top is the perfect cell's highest level, moved by r²SCAN's step from its k-point to the true top, and the gap of 5.1 eV is HSE06's by our DFT code. These values leave out spin–orbit coupling, which hardly changes the ground state's gap.", "Only its likeliest places were calculated, so a lower one may have been missed. Only the nearest neighbours are listed, so longer bonds may be left out.", "In such a compound of Ta, HSE06's gap may be too wide as well as too narrow, and the levels' depths err with it.", "The remaining notes are on the crystal's structure and ground state.", "In a wide-gap oxide of Ti, V, Nb, Ta, Mo or W, the gap in r²SCAN is typically 0 to 15% below the measured edge of absorption, by our tests."], "structure": {"cell": {"a": 10.533, "b": 6.094, "c": 6.169, "beta": 125.14}, "sites": [["Ba", "4i", 0.2479, 0, 0.7412], ["La", "2a", 0, 0, 0], ["Ta", "2d", 0, 0.5, 0.5], ["O", "4i", 0.2738, 0, 0.2023], ["O", "8j", 0.0394, 0.269, 0.3145]], "relaxed_in": "r²SCAN", "starting_structure": "a calculated one from the Materials Project"}, "values": {"host_band_gap_eV": 5.1, "stable_charges": [1, -1], "transition_levels": [{"charges": "+1/-1", "above_valence_band_eV": 3.87, "below_conduction_band_eV": 1.22}]}, "ground_state": {"method": "r²SCAN", "program": "our DFT code", "energy_above_hull_meV_per_atom": 0, "magnetic_order": "none"}, "notes_on_the_results": {"notes": ["As the Fermi level rises through the gap, the defect's charge goes from +1 to −1. (+1/−1) lies 3.87 eV above the valence-band top and 1.22 eV below the conduction-band bottom. It takes more than one electron at once (negative U), and there the charge 0 lies 1.22 eV higher by a hydrogen-like estimate.", "Counting from the valence-band top, the study from r²SCAN's energies, in the same gap, has (+1/−1) at 3.80 eV.", "At a charge of +1, it has 1 O at 0.98 Å. At a charge of −1, it has 1 La at 2.24 Å, 2 Ba at 2.38 Å and 4 O at 2.42 to 2.71 Å."]}, "run_times": {"this_property": ["Our DFT code, r²SCAN single point (10 atoms, 60 k-points): 7 s on 4 vCPUs (AMD EPYC).", "Our DFT code, HSE06 single point with band energies (10 atoms, 3×3×3 k-mesh, bands at 8 k-points): 31 s on 16 vCPUs (AMD EPYC).", "Our DFT code, r²SCAN single point with band energies (10 atoms, 5×5×5 k-mesh, bands at 4 k-points): 15 s on 4 vCPUs (Intel Xeon).", "Our DFT code, r²SCAN DFPT Γ-point phonons, permittivity and Born charges with their ground state (10 atoms, 60 k-points, further k-points of its own for the field's response): 18 s on 16 vCPUs (AMD EPYC).", "pydefect, finite-size charge corrections, 22 runs: 2 to 3 s each on 4 vCPUs, summing to 53 s.", "Its runs, timed or not, include those on the perfect crystal, and the semilocal search for the defect's structures."]}}